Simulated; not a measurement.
{"formula": "SrRhAl4Si2", "space_group": "P4/mmm", "property": "electric field gradients and quadrupole couplings", "method": {"name": "r²SCAN", "program": "dft", "known_error": "In our tests on 74 crystals, 83 quadrupole couplings of various elements lay typically 10% from the measured ones, and within 25% four times in five, though small ones can be far off."}, "notes": ["The gradients are for atoms at rest. Vzz is the tensor's principal value of largest size. A coupling is the size of eQVzz/h, for the isotope's tabulated quadrupole moment Q (Stone, IAEA, INDC(NDS)-0833, 2021)."], "caution": "Some of these results are doubtful; see the notes after them.", "values": {"sites": {"Sr": {"Vzz_1e21_V_per_m2": 2.93, "asymmetry": 0.0, "isotope": "87Sr", "quadrupole_coupling_size_MHz": 21.6, "highest_NQR_line_MHz": 3.6}, "Rh": {"Vzz_1e21_V_per_m2": -4.37, "asymmetry": 0.0}, "Al": {"Vzz_1e21_V_per_m2": 2.55, "asymmetry": 0.75, "Vzz_axis": "at right angles to c", "isotope": "27Al", "quadrupole_coupling_size_MHz": 9.02, "highest_NQR_line_MHz": 2.49}, "Si": {"Vzz_1e21_V_per_m2": 1.75, "asymmetry": 0.0}}}, "structure": {"cell": {"a": 4.199, "c": 8.328}, "sites": [["Sr", "1a", 0, 0, 0], ["Rh", "1b", 0, 0, 0.5], ["Al", "4i", 0, 0.5, 0.334], ["Si", "2h", 0.5, 0.5, 0.1442]], "relaxed_in": "r²SCAN", "starting_structure": "a calculated one, made by putting other elements into a structure from the Materials Project or the Crystallography Open Database and relaxing it with the learned potential PET-OMat"}, "ground_state": {"method": "r²SCAN", "program": "dft", "energy_above_hull_meV_per_atom": 0, "magnetic_order": "none"}, "notes_on_the_results": {"notes": ["By Löwdin's projections, Al's p orbital along the axis of Vzz holds 0.57 electrons, and the two across it 0.73 each on average. These counts move charge from anions to cations, so they compare only between sites with like neighbours, and to about 0.03 electron. In our tests an imbalance of under 0.2 electron followed the gradient poorly.", "At Sr, Rh and Si, a coarser mesh of k-points may change the gradient by up to a quarter, or by 0.04 × 10²¹ V/m² where it is small."]}, "run_times": {"this_property": ["r²SCAN single point with electric field gradients (8 atoms, 2,700 k-points): 6 s on 16 vCPUs (AMD EPYC).", "r²SCAN single point with electric field gradients (8 atoms, 1,210 k-points): 14 s on 4 vCPUs (AMD EPYC).", "r²SCAN single point (8 atoms, 576 k-points): 12 s on 4 vCPUs (AMD EPYC).", "Together these used 3.3 vCPU-minutes."]}}